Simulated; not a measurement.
{"formula": "Si", "space_group": "Cmcm", "property": "orbital make-up of the electronic states", "method": {"name": "r²SCAN, with Löwdin's projections of the states", "program": "our DFT code", "known_error": "In our tests on 61 crystals, our DFT code and VASP agreed within 0.05 eV on a centre and 1 point on a share nine times in ten, but another choice of orbitals often changes a share by 10 to 60% of itself, and typically moves a centre by 0.1 eV, or by 0.3 for an early metal's d and 0.7 for a metal's p."}, "notes": ["Our DFT code projects the states on free atoms' orbitals, made orthogonal by Löwdin's method, and our own script averages over energy, so counts and shares are approximate.", "A shell's centre is the mean energy of the middle 80% of its filled states, over all its element's atoms, and its marks are the means around their 10% and 90% points. Its count includes its share of the bonds, so a formally empty shell has one too.", "Energies are from the valence-band top, and states are counted down to −17 eV. A shell may have gaps between its marks, so its centre is a mean and needn't be a level. Weight in a distant band can pull a mark far out, and the centre too.", "The shares of the highest filled and the lowest empty state are means over any states that are degenerate with them. Those within 0.3 eV can differ, since a flatter band nearby can outweigh that state.", "The rest of the states lies in shells that aren't named, such as most elements' outer s, or in no orbital, as between the atoms.", "The remaining notes are on the crystal's structure and ground state.", "A crystal with this formula and space group has been made, but this one began from another, predicted structure, and needn't have the same arrangement of atoms.", "The gap in r²SCAN is typically 20 to 30% too narrow, by our tests."], "caution": "The crystal's structure or ground state is in some doubt; see the notes after the results.", "values": {"filled_shells": {"Si 3p": {"electrons_per_atom": 2.8, "centre_eV": -2.92, "lower_mark_eV": -7.9, "upper_mark_eV": -0.6}}, "shares_within_0.3_eV_of_the_valence_band_top_percent": {"Si 3p": 96, "the rest": 4}, "shares_within_0.3_eV_of_the_conduction_band_bottom_percent": {"Si 3p": 75, "the rest": 25}, "shares_of_the_highest_filled_state_percent": {"Si 3p": 96, "the rest": 4}, "shares_of_the_lowest_empty_state_percent": {"Si 3p": 84, "the rest": 16}}, "structure": {"cell": {"a": 16.747, "b": 12.817, "c": 9.988}, "sites": [["Si", "4c", 0, 0.1446, 0.25], ["Si", "8e", 0.399, 0, 0], ["Si", "8f", 0, 0.2486, 0.0603], ["Si", "8f", 0, 0.4214, 0.1312], ["Si", "8g", 0.0708, 0.8722, 0.25], ["Si", "8g", 0.1158, 0.045, 0.25], ["Si", "16h", 0.1191, 0.2126, 0.5594], ["Si", "16h", 0.1761, 0.3755, 0.6267], ["Si", "16h", 0.1923, 0.0817, 0.0591]], "relaxed_in": "r²SCAN", "starting_structure": "a calculated one from the Alexandria database"}, "ground_state": {"method": "r²SCAN", "program": "our DFT code", "energy_above_hull_meV_per_atom": 130, "magnetic_order": "none"}, "notes_on_the_results": {"notes": ["The remaining notes are on the crystal's structure and ground state.", "Another structure of this formula, a measured one (COD 4104917) in space group Fd-3m, lies 130 meV per atom below the crystal."]}, "run_times": {"this_property": ["Our DFT code, r²SCAN single point with density of states (46 atoms, 3×3×3 k-mesh, 6×6×6 k-mesh for the density of states): 94 s on 16 vCPUs (AMD EPYC)."]}}